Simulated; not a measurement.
{"formula": "Ca(OH)2", "space_group": "C2/c", "property": "electric field gradients and quadrupole couplings", "method": {"name": "r²SCAN", "program": "dft", "known_error": "In our tests on 74 crystals, 83 quadrupole couplings of various elements lay typically 10% from the measured ones, and within 25% four times in five, though small ones can be far off."}, "notes": ["The gradients are for atoms at rest. Vzz is the tensor's principal value of largest size. A coupling is the size of eQVzz/h, for the isotope's tabulated quadrupole moment Q (Stone, IAEA, INDC(NDS)-0833, 2021). A site's number counts its element's sites in the structure's order.", "Our tests had no ²H. Where water or a CH₃, NH₃ or NH₄ group turns, a measured coupling is an average, and can be far smaller.", "The remaining notes are on the crystal's structure and ground state.", "The gap in r²SCAN is typically 20 to 30% too narrow, by our tests."], "values": {"sites": {"Ca": {"Vzz_1e21_V_per_m2": 1.49, "asymmetry": 0.08, "isotope": "43Ca", "quadrupole_coupling_size_MHz": 1.47, "highest_NQR_line_MHz": 0.316}, "O1": {"Vzz_1e21_V_per_m2": 12.7, "asymmetry": 0.03, "Vzz_axis": "towards a neighbouring H", "isotope": "17O", "quadrupole_coupling_size_MHz": 7.84, "highest_NQR_line_MHz": 2.35}, "O2": {"Vzz_1e21_V_per_m2": 13.2, "asymmetry": 0.02, "Vzz_axis": "towards a neighbouring H", "isotope": "17O", "quadrupole_coupling_size_MHz": 8.17, "highest_NQR_line_MHz": 2.45}, "H1": {"Vzz_1e21_V_per_m2": 4.14, "asymmetry": 0.05, "isotope": "2H", "quadrupole_coupling_size_MHz": 0.286, "highest_NQR_line_MHz": 0.218}, "H2": {"Vzz_1e21_V_per_m2": 4.54, "asymmetry": 0.0, "isotope": "2H", "quadrupole_coupling_size_MHz": 0.314, "highest_NQR_line_MHz": 0.235}}}, "measured": ["Measured on Ca(HO)2 (P-3m1): quadrupole coupling 2.56 MHz (for Ca, for ⁴³Ca, by solid-state nuclear magnetic resonance, on a powder)."], "structure": {"cell": {"a": 9.551, "b": 7.06, "c": 6.177, "beta": 111.8}, "sites": [["Ca", "8f", 0.183, 0.1305, 0.2169], ["O", "8f", 0.0994, 0.171, 0.527], ["O", "8f", 0.1576, 0.4097, 0.9974], ["H", "8f", 0.0418, 0.2512, 0.5905], ["H", "8f", 0.0824, 0.4954, 0.4253]], "relaxed_in": "r²SCAN", "starting_structure": "a calculated one from the Open Quantum Materials Database"}, "ground_state": {"method": "r²SCAN", "program": "dft", "energy_above_hull_meV_per_atom": 20, "magnetic_order": "none"}, "notes_on_the_results": {"notes": ["By Löwdin's projections, O1's p orbital along the axis of Vzz holds 1.48 electrons, and the two across it 1.81 each on average; O2's p orbital along the axis of Vzz holds 1.47 electrons, and the two across it 1.81 each on average. These counts move charge from anions to cations, so they compare only between sites with like neighbours, and to about 0.03 electron. In our tests such counts followed large changes of a gradient, but not always those of about 10%.", "The remaining notes are on the crystal's structure and ground state.", "The crystal lies 20 meV per atom above another structure of this formula, a measured one (COD 1001769) in space group P-3m1."]}, "run_times": {"this_property": ["r²SCAN single point with electric field gradients (20 atoms, 192 k-points): 6 s on 16 vCPUs (AMD EPYC).", "r²SCAN single point (20 atoms, 192 k-points): 7 s on 16 vCPUs (AMD EPYC).", "Together these used 3.5 vCPU-minutes."]}}